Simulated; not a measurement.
{"material": "amorphous Si₉₂Ca₈ oxynitride with 76% N", "nominal_atomic_percent": {"Ca": 3.35, "N": 44.22, "O": 13.96, "Si": 38.47}, "how_its_cells_were_made": "The learned potential PET-MAD-S 1.6 cooled 6 melts of about 101 atoms (starting temperature 3600 to 4200 K) at 78 to 92 K/ps, with its pressure corrected to DFT's, to 45% of their starting temperature, and then to 300 K in a few ps. VASP, in r²SCAN+rVV10 without spin, then relaxed each glass's atoms and volume at 0 K. Springs kept the hot anions from pairing. So fast a quench leaves more disorder than a real glass has, and the composition may really crystallise or unmix.", "cell": "Number 4 of 6. One cell's values scatter about the glass's.", "atoms_in_the_cell": {"Ca": 3, "N": 46, "O": 14, "Si": 40}, "structure": {"method": "A learned potential's quench, last relaxed in r²SCAN+rVV10 by our DFT code.", "cubic_cell_side_angstrom": 10.547, "positions_angstrom": {"Ca": [[9.21, 4.31, 6.04], [8.22, 0.41, 6.68], [5.47, 2.24, 6.97]], "N": [[2.93, 1.54, 2.05], [7.08, 6.38, 3.75], [0.7, 7.45, 2.07], [1.1, 8.65, 6.91], [4.55, 5.11, 5.2], [5.78, 7.85, 5.18], [4.68, 10.51, 3.62], [6.86, 5.33, 0.93], [0.08, 7.4, 4.73], [0.23, 5.13, 3.88], [7.47, 6.57, 8.73], [8.75, 2.11, 5.04], [2.67, 6.49, 3.62], [2.01, 5.9, 6.33], [4.84, 6.08, 10.3], [8.55, 9.19, 9.28], [4.57, 5.76, 7.72], [6.34, 8.16, 0.18], [2.3, 7.07, 8.89], [9.99, 10.19, 4.62], [0.69, 9.0, 10.26], [0.53, 2.36, 3.55], [8.79, 1.13, 2.46], [2.65, 1.19, 4.81], [6.56, 3.88, 8.37], [5.06, 5.08, 2.72], [0.42, 3.83, 1.23], [0.76, 2.96, 8.92], [8.51, 3.87, 2.93], [10.19, 6.29, 7.76], [2.76, 0.76, 7.47], [3.71, 9.27, 6.09], [7.3, 9.58, 3.58], [9.01, 9.03, 1.52], [7.11, 0.14, 0.62], [7.61, 2.36, 10.39], [3.11, 1.96, 9.81], [6.12, 0.15, 5.85], [2.57, 9.39, 3.16], [3.08, 3.31, 7.06], [0.57, 2.02, 6.3], [3.17, 9.51, 9.0], [9.13, 4.45, 9.63], [3.14, 7.9, 0.9], [8.79, 2.43, 7.8], [5.41, 0.89, 8.87]], "O": [[2.69, 4.64, 9.29], [4.43, 10.04, 0.96], [6.51, 1.87, 3.68], [3.79, 3.99, 0.84], [2.79, 3.73, 3.76], [9.81, 0.75, 10.54], [5.26, 1.97, 0.89], [8.99, 6.34, 2.25], [5.27, 8.01, 2.52], [9.57, 6.93, 10.43], [6.95, 5.56, 6.29], [8.83, 8.62, 6.65], [6.34, 8.71, 7.61], [10.44, 0.31, 8.14]], "Si": [[2.35, 7.8, 2.48], [2.47, 3.15, 8.76], [10.39, 1.97, 7.87], [3.34, 10.09, 4.61], [7.98, 3.28, 9.02], [10.32, 8.77, 5.71], [4.83, 8.43, 1.03], [6.2, 0.33, 4.16], [10.3, 1.48, 4.83], [3.52, 5.01, 6.55], [6.29, 5.38, 7.8], [10.24, 6.64, 3.19], [3.61, 5.96, 9.14], [10.54, 3.74, 10.24], [3.64, 10.54, 2.29], [5.97, 6.14, 5.07], [2.55, 9.57, 7.34], [1.19, 6.93, 7.55], [1.39, 6.17, 4.76], [8.07, 2.32, 3.52], [2.31, 8.41, 9.98], [10.09, 10.06, 9.52], [7.7, 9.19, 0.31], [6.51, 6.53, 10.32], [8.45, 1.2, 0.78], [2.23, 2.23, 3.46], [7.68, 5.36, 2.47], [5.48, 9.16, 6.24], [3.71, 2.4, 0.79], [9.26, 6.05, 9.11], [6.2, 1.3, 10.3], [3.75, 5.08, 3.65], [3.74, 0.62, 8.94], [5.09, 4.98, 1.11], [8.87, 10.03, 3.03], [10.38, 3.79, 2.8], [2.29, 1.89, 6.32], [7.86, 8.26, 7.99], [10.28, 8.06, 0.83], [6.48, 8.04, 3.63]]}}, "density": {"method": "The volume that VASP's r²SCAN+rVV10 gave after the learned potential's quench.", "known_error": "It was 4% from the measured density (root mean square) in 45 oxide glasses and dense films.", "g_per_cm3": 2.99}, "thermal_conductivity": {"method": "Calculated by the harmonic theory of Allen and Feldman, in r²SCAN+rVV10 without spin, by our plane-wave PAW DFT code. That relaxed the cell's atoms again at its volume, to 0.003 eV/Å, and found its force constants by perturbation theory, at 500 eV and Γ. They were interpolated to 4×4×4 wavevectors, with the long-ranged forces of the Born charges. A mode's diffusivity sums its couplings to the others by the heat flux, and we gave that sum's delta function a Gaussian's standard deviation of 1.7 meV, which is four spacings of the lower half of the modes. The modes have Bose–Einstein statistics, and the structure is frozen at every temperature. Anharmonicity, the long free paths of sound waves, any electrons' heat and a film's interfaces are left out.", "known_error": "It usually reads low, and it failed its check on films. For about 55 bulk oxide glasses at room temperature, it gave a median 0.8 of the measured value, and 0.65 to 1.1 for eight in ten. About a quarter of those were measured as diffusivities, which we multiplied by our own heat capacities. For 19 oxide and nitride films the median was 0.8 too, but that range was 0.5 to 1.6, and it predicted the changes between one laboratory's films no better than assuming none. In–Zn and In–Ga–Zn oxides read 0.45 to 0.75, and no oxide of Hf or Zr could be checked. Other temperatures are nearly unchecked, and the cold values can be much lower still, as Si₃N₄'s was at 100 K.", "cautions": ["Some of these results are doubtful; see the notes after them."], "at_300_k_w_per_m_k": 1.25, "along_x_y_and_z_at_300_k_w_per_m_k": [1.22, 1.23, 1.31], "by_temperature_w_per_m_k": {"100 K": 0.458, "150 K": 0.742, "200 K": 0.963, "250 K": 1.13, "300 K": 1.25, "400 K": 1.42, "500 K": 1.52, "600 K": 1.58}, "notes_on_the_results": {"cautions": ["In this cell, halving or doubling the Gaussian changes the value at 100 K by 12%."]}}, "dielectric_response": {"method": "Perturbation theory in r²SCAN+rVV10 by our DFT code, on a shifted 2×2×2 mesh, with the ions' part from the harmonic modes at Γ. One soft mode can dominate that part in a cell.", "known_error": "These weren't themselves checked against measurements. In 356 oxide cells both constants were a median 2% above those of a method in VASP, whose static constant erred by about 25% against measured oxides. That one was 1.6 to 1.8 times too high for five of nine films with much La or Zr, and only 0.4 to 0.6 of the four highest measured constants, those of Nb₂O₅, SrTa₂O₆, LaLuO₃ and a bismuth borate.", "electronic_dielectric_constant": 3.8, "static_dielectric_constant": 8.49, "mean_born_charges_e": {"Ca": 2.44, "N": -2.4, "O": -2.02, "Si": 3.28}}, "run_times": ["r²SCAN+rVV10 relaxation, perturbation theory with a field and Allen–Feldman sums in our DFT code (103 atoms): 362 s on 16 vCPUs (AMD EPYC)."]}